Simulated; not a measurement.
{"material": "P2₁/c La₂Si₂O₇(001) on P6₃/mmc Ru(10-10)", "what": "A dielectric film's permittivity, and the inverse capacitance of its ideal interface, calculated in r²SCAN+rVV10", "check_against_measurements": "The interface capacitance from this method failed its check against measurements, so it is only an ideal, abrupt interface's and shouldn't be taken for a real device's. On six measured capacitors it did worse than guessing, being about 60 m²/F too low for two of amorphous Al₂O₃, for which sapphire stood in, and from 7 too low to 9 too high for the others. The permittivities were far better than guessing, but also missed the bars that were set beforehand: the static one through a few crystals with soft modes, and the electronic one narrowly.", "cell": {"method": "Both lattices are from r²SCAN+rVV10 in VASP, and the electrode is strained to fit the film. This is the pair's smallest fit, whose faces needn't be those that would grow. The learned potential PET-MAD, with D3's dispersion, relaxed 32 placings and chose the endings and how the two lie. r²SCAN+rVV10 in our DFT code then relaxed the stack to 0.01 eV/Å, within any symmetry that it nearly had, and with the electrode's last 3 Å held where that potential left it. The DFT runs have no spin. It wasn't searched for unstable modes, and nothing tests whether the two would react.", "film": {"bulk_lattice_lengths_A": [5.424, 8.746, 14.177], "atoms": 110, "thickness_between_outer_atoms_A": 32.9, "plane_at_the_interface_before_relaxing": "1 La and 2 O"}, "electrode": {"bulk_lattice_lengths_A": [2.699, 2.699, 4.267], "atoms": 40, "thickness_between_outer_atoms_A": 9.8, "plane_at_the_interface_before_relaxing": "4 Ru", "strain_in_the_plane": "+2.5% and +0.5%"}, "shortest_distance_across": "2.06 Å, from the electrode's Ru to the film's O"}, "definitions": "The permittivity is along the film's normal. For a film of thickness t, 1/C per area is t/(ε ε₀) plus this one interface's inverse capacitance, and a capacitor's other interface adds its own. t counts from where the film would begin if all its atoms had the density of its middle, and each Å by which that plane is moved into the film adds 11.29/ε m²/F. A negative value only means that the film acts thinner than t. The added oxide thickness is the same quantity in Å of SiO₂. The electrode's imperfect screening is included. A small part of that, the Fermi level's rise within its bands, was worked out from its levels outside the program. Here t counts from 1.86 Å above the electrode's highest atom. Our DFT code's own output counts t from the input's dielectric_boundary, midway between the two sides, and lacks that small part, so it prints another value.", "with_relaxed_ions": {"method": "r²SCAN+rVV10, on 5×3 k-points with 0.15 eV of Gaussian smearing. A charged sheet over the film draws in 3×10¹² electrons per cm², and the values come from a straight line through the potential's change in the film. The ions relax in its field, at 0 K, with the film free along its normal and in shear but clamped in its plane. Constant forces cancel those that the first relaxation left.", "program": "Our DFT code (PAW, 500 eV)", "known_error": "The permittivity was a median of 4% from measurements at room temperature, on 39 crystals, but four of the five measured above 30 came out 18 to 110% too high. The inverse capacitance failed its check, and in trials on about 40 stacks a thicker film, a tighter relaxation or an electrode's finer k-mesh moved it by up to 0.8 m²/F, but for one that then fell into another structure.", "errors_from_the_lines_bend_and_any_leak_alone": {"permittivity": 0.02, "inverse_capacitance_m2_per_F": 0.04}, "static_permittivity": 10.8, "inverse_interface_capacitance_m2_per_F": 1.9, "added_oxide_thickness_A": 0.7}, "with_frozen_ions": {"method": "r²SCAN+rVV10, on 5×3 k-points with 0.15 eV of Gaussian smearing. A charged sheet over the film draws in 3×10¹² electrons per cm², and the values come from a straight line through the potential's change in the film. The ions are frozen.", "program": "Our DFT code (PAW, 500 eV)", "known_error": "The permittivity was 5% too high on average, against 36 measured crystals. This inverse capacitance wasn't compared with measurements. A k-mesh twice as fine moved it by up to 0.3 m²/F on ten electrodes. VASP repeated it within 0.5 on five of the six stacks that had a value in both codes.", "errors_from_the_lines_bend_and_any_leak_alone": {"permittivity": 0.001, "inverse_capacitance_m2_per_F": 0.02}, "electronic_permittivity": 3.27, "inverse_interface_capacitance_m2_per_F": 2.2, "added_oxide_thickness_A": 0.8}, "bulk_crystal": {"method": "The dielectric response of the film's bulk crystal in r²SCAN+rVV10, along the film's normal, at 0 K and in a fixed cell", "program": "our DFT code", "known_error": "Against measurements, the electronic value was 5% too high on average (41 crystals). The static one was a median of 5% off (43), but up to 60% too high where a mode is soft, and over three times too high in rutile.", "warnings": ["Some of these results are doubtful; see the notes after them."], "pressure_at_this_lattice_GPa": -0.1, "static_permittivity": 10.7, "electronic_permittivity": 3.27, "notes_on_the_results": {"warnings": ["The static dielectric tensor may be off by 0.1% because a polar mode is soft. Rerun with .accuracy('high') and without any SCF tolerance, then compare the two tensors."]}}, "structure": {"about": "As relaxed above. The first 110 atoms are the film's.", "cell_in_the_plane_A": [[5.424, 0.0], [0.0, 8.746]], "symbols": "O O La Si O O La O O O Si Si O O O La O O Si La O O O O La Si O O La O O O Si Si O O O La O O Si La O O O O La Si O O La O O O Si Si O O O La O O Si La O O O O La Si O O La O O O Si Si O O O La O O Si La O O O O La Si O O La O O O Si Si O O O La O O Si La O O Ru Ru Ru Ru Ru Ru Ru Ru Ru Ru Ru Ru Ru Ru Ru Ru Ru Ru Ru Ru Ru Ru Ru Ru Ru Ru Ru Ru Ru Ru Ru Ru Ru Ru Ru Ru Ru Ru Ru Ru", "positions_A": "0.70 4.16 49.70; 3.75 3.48 50.73; 1.99 2.48 49.78; 4.53 4.38 49.63; 4.11 5.92 49.51; 1.34 7.14 48.30; 4.41 7.66 48.22; 0.28 1.42 48.26; 3.99 3.61 48.20; 3.13 1.19 47.96; 4.41 2.16 47.58; 1.57 6.73 46.78; 2.95 7.41 46.24; 1.52 5.15 46.38; 0.31 7.50 46.02; 1.55 0.98 46.00; 4.69 2.14 46.00; 2.05 2.95 44.97; 1.67 4.51 44.88; 4.30 7.14 44.08; 2.89 5.15 44.02; 0.31 4.75 43.99; 2.84 0.43 43.81; 0.25 0.81 43.78; 4.25 2.78 43.68; 1.48 0.15 42.95; 1.15 7.33 42.89; 3.95 6.38 41.82; 1.58 5.37 41.79; 2.85 3.15 41.65; 1.60 0.75 41.45; 0.25 3.10 41.43; 1.61 2.30 40.97; 4.18 6.52 40.23; 0.11 5.74 39.77; 4.17 8.07 39.76; 2.93 5.67 39.57; 4.20 3.45 39.44; 1.85 2.42 39.39; 4.67 1.51 38.32; 4.31 8.69 38.26; 1.53 6.06 37.56; 0.12 8.04 37.44; 2.95 8.44 37.40; 0.06 4.06 37.25; 2.89 3.67 37.21; 1.48 1.69 37.09; 4.13 4.32 36.39; 3.77 5.89 36.34; 1.16 6.78 35.26; 4.23 7.83 35.21; 0.08 1.31 35.08; 4.26 3.71 34.88; 2.91 1.37 34.86; 4.26 2.16 34.41; 1.40 6.66 33.68; 2.76 7.45 33.22; 1.40 5.11 33.20; 0.16 7.51 33.01; 1.43 0.99 32.87; 4.51 2.04 32.82; 1.89 2.93 31.75; 1.54 4.50 31.70; 4.19 7.13 30.99; 2.77 5.15 30.88; 0.18 4.76 30.84; 2.72 0.38 30.68; 0.12 0.78 30.64; 4.13 2.76 30.53; 1.35 0.13 29.82; 1.00 7.31 29.76; 3.83 6.37 28.71; 1.46 5.36 28.65; 2.73 3.15 28.51; 1.49 0.75 28.32; 0.13 3.09 28.30; 1.48 2.30 27.85; 4.06 6.52 27.12; -0.02 5.73 26.64; 4.07 8.08 26.68; 2.81 5.69 26.44; 4.08 3.47 26.29; 1.72 2.44 26.26; 4.53 1.51 25.21; 4.18 8.68 25.18; 1.42 6.04 24.42; -0.01 8.03 24.35; 2.82 8.41 24.32; 5.36 4.05 24.05; 2.77 3.67 24.06; 1.35 1.69 23.99; 4.00 4.30 23.19; 3.65 5.87 23.12; 1.06 6.86 22.17; 4.11 7.87 22.15; 5.35 1.34 22.01; 4.09 3.67 21.68; 2.71 1.37 21.84; 4.07 2.09 21.28; 1.29 6.73 20.59; 2.63 7.54 20.10; 1.29 5.20 20.09; 0.07 7.61 19.92; 1.27 1.18 19.80; 4.24 1.67 19.74; 1.40 3.01 18.64; 1.30 4.58 18.57; 4.01 7.06 18.15; 2.56 5.29 17.81; 5.39 5.19 17.83; 3.99 7.21 6.00; 2.63 0.65 6.63; 2.63 7.22 8.15; 1.27 0.66 8.91; 3.99 7.21 10.50; 2.63 0.65 11.24; 2.62 7.20 12.82; 1.27 0.67 13.55; 3.98 7.26 15.06; 2.62 0.65 15.77; 3.99 2.84 6.00; 2.63 5.03 6.63; 2.63 2.84 8.15; 1.27 5.03 8.91; 3.99 2.84 10.50; 2.63 5.02 11.23; 2.63 2.84 12.83; 1.27 5.04 13.59; 3.98 2.84 15.10; 2.63 5.00 15.77; 1.27 7.21 6.00; 5.34 0.65 6.63; 5.34 7.22 8.15; 3.99 0.66 8.91; 1.27 7.21 10.50; 5.34 0.65 11.24; 5.35 7.19 12.82; 3.99 0.68 13.54; 1.27 7.25 15.11; 5.35 0.65 15.77; 1.27 2.84 6.00; 5.34 5.03 6.63; 5.34 2.84 8.15; 3.99 5.03 8.91; 1.27 2.85 10.50; 5.34 5.02 11.23; 5.34 2.84 12.83; 3.99 5.04 13.58; 1.27 2.82 15.11; 5.35 4.99 15.78"}, "run_times": ["structure search with the learned potential PET-MAD and D3 (150 atoms): 370 s on 16 vCPUs (Intel Xeon).", "r²SCAN+rVV10 relaxation of the stack in our DFT code (150 atoms): 718 s on 32 vCPUs (AMD EPYC).", "r²SCAN+rVV10 gating of the stack with frozen ions in our DFT code (150 atoms): 700 s on 32 vCPUs (AMD EPYC).", "r²SCAN+rVV10 gating of the stack with relaxed ions in our DFT code (150 atoms): 3,746 s on 60 vCPUs (Intel Xeon).", "r²SCAN+rVV10 dielectric response of the bulk crystal in our DFT code (44 atoms): 197 s on 32 vCPUs (AMD EPYC)."]}